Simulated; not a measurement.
{"formula": "CsAl(NH2)4", "space_group": "P4/n", "property": "Bader charges", "method": {"name": "r²SCAN+rVV10, with Bader's analysis of the density", "program": "our DFT code", "known_error": "In our tests on over 100 crystals, our DFT code's and VASP's mean charges of an element differed by 0.01 e in the median, and by about 0.3 e at most, in perchlorates, where our DFT code's match a calculation with all the electrons."}, "notes": ["A Bader charge is not an oxidation state: in a salt it's usually smaller, and in an alloy it also counts how the atoms share the space.", "Our own script averages the atoms' charges, and gives any maximum of the density on a bond between two like atoms of a non-metal or metalloid to those atoms.", "The remaining notes are on the crystal's structure and ground state.", "The gap in r²SCAN+rVV10 is typically 20 to 30% too narrow, by our tests."], "caution": "The crystal's structure or ground state is in some doubt; see the notes after the results.", "values": {"mean_charges_e": {"Cs": 0.84, "Al": 2.52, "N": -1.57, "H": 0.36}, "mean_basin_volumes_Å3": {"Cs": 34.3, "Al": 3.8, "N": 18.6, "H": 3.7}}, "structure": {"origin_choice": 2, "cell": {"a": 7.389, "c": 5.212}, "sites": [["Cs", "2c", 0.25, 0.25, 0.2491], ["Al", "2a", 0.25, 0.75, 0], ["N", "8g", 0.0762, 0.6698, 0.2283], ["H", "8g", 0.0345, 0.4095, 0.7959], ["H", "8g", 0.0702, 0.7283, 0.404]], "relaxed_in": "r²SCAN+rVV10", "starting_structure": "a measured one from the Crystallography Open Database"}, "ground_state": {"method": "r²SCAN+rVV10", "program": "our DFT code", "energy_above_hull_meV_per_atom": 0, "magnetic_order": "none"}, "notes_on_the_results": {"notes": ["The remaining notes are on the crystal's structure and ground state.", "Its volume ends 7% smaller than in the measured structure from which it began, which is beyond the usual error."]}, "run_times": {"this_property": ["Our DFT code, r²SCAN+rVV10 single point with Bader charges (28 atoms, 128 k-points): 9 s on 16 vCPUs (AMD EPYC)."]}}